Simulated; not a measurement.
{"formula": "LiScNiSn", "space_group": "F-43m", "property": "effective masses", "method": {"name": "r²SCAN without spin–orbit coupling or phonons, as the bare bands' conductivity masses, averaged over each edge's carriers at 300 K", "program": "The DFT code and BoltzTraP2 26.3.1", "known_error": "We have no test on the edges of a gap that may lie between d levels, whose masses depend strongly on the functional."}, "notes": ["The distance to the next band is the least at one k-point, among the states within 0.1 eV of the edge.", "Coordinates of k are in the reciprocal axes of the conventional cell.", "The remaining notes are on the crystal's structure and ground state.", "In an intermetallic compound, boride, carbide or silicide of a transition metal, the gap in r²SCAN can be too wide as well as too narrow."], "caution": "Some of these results are doubtful; see the notes after them.", "values": {"electron_mass_mₑ": 0.98, "electron_density_of_states_mass_mₑ": 5.3, "effective_density_of_conduction_states_at_300_K_per_cm3": 3.1e+20, "conduction_bottom_at": "near k = (0.78, 0, 0)", "distance_to_the_next_conduction_band_eV": 1.42, "hole_mass_mₑ": 0.41, "hole_density_of_states_mass_mₑ": 2.2, "effective_density_of_valence_states_at_300_K_per_cm3": 8.5e+19, "valence_top_at": "near k = (0.22, 0.22, 0)", "distance_to_the_next_valence_band_eV": 0.25}, "structure": {"cell": {"a": 6.289}, "sites": [["Li", "4a", 0, 0, 0], ["Sc", "4c", 0.25, 0.25, 0.25], ["Ni", "4b", 0.5, 0.5, 0.5], ["Sn", "4d", 0.75, 0.75, 0.75]], "relaxed_in": "r²SCAN", "starting_structure": "a calculated one from the Open Quantum Materials Database"}, "ground_state": {"method": "r²SCAN", "program": "dft", "energy_above_hull_meV_per_atom": 0, "magnetic_order": "none"}, "notes_on_the_results": {"notes": ["HSE06 puts the conduction bottom near k = (0.67, 0, 0), so the electrons' masses may differ from these."]}, "run_times": {"this_property": ["r²SCAN single point with band energies, 7 runs (4 atoms, 7×7×7 k-mesh): from 4 s (bands at 2 k-points) to 9 s (bands at 320 k-points) on 4 vCPUs (AMD EPYC), summing to 46 s.", "BoltzTraP2, band interpolation and Boltzmann transport (4 atoms, 4 bands, 636 irreducible k-points): 35 s on 4 vCPUs (AMD EPYC).", "Together these used 5.4 vCPU-minutes."]}}